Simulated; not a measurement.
{"formula": "Os2Si3", "space_group": "Pbcn", "property": "relaxed structure and ground state", "method": {"name": "PBE", "program": "VASP 6.6.1", "in_general": "The crystal is relaxed with density functional theory in VASP, a plane-wave PAW code, using PBE, a GGA functional, with spin. DFT starts from a learned potential's guess (PET-MAD or PET-OMat) where that lies near the starting structure, and from the starting structure too where the guess goes far. A few collinear magnetic orders are tried wherever a moment survives, and the relaxation keeps the starting symmetry unless such an order lowers it. All this is at 0 K, for perfectly ordered crystals, without zero-point energy, spin–orbit coupling, a Hubbard U or long-range dispersion forces. VASP gives the energies, forces and stresses, and our own optimiser moves the atoms and the cell, with the stress corrected for the finite cutoff."}, "structure": {"cell": {"a": 11.234, "b": 9.024, "c": 5.622}, "sites": [["Os", "4c", 0, 0.0378, 0.25], ["Os", "4c", 0, 0.576, 0.25], ["Os", "8d", 0.2451, 0.1868, 0.2374], ["Si", "8d", 0.0738, 0.2054, 0.9436], ["Si", "8d", 0.1302, 0.3927, 0.3958], ["Si", "8d", 0.1815, 0.0634, 0.5904]], "relaxed_in": "PBE", "starting_structure": "a calculated one from the Materials Project", "before_relaxation": {"space_group": "Pbcn", "cell": {"a": 11.195, "b": 8.966, "c": 5.598}, "sites": [["Os", "4c", 0, 0.0371, 0.25], ["Os", "4c", 0, 0.577, 0.25], ["Os", "8d", 0.2448, 0.1872, 0.2374], ["Si", "8d", 0.0745, 0.2043, 0.9418], ["Si", "8d", 0.1312, 0.3951, 0.397], ["Si", "8d", 0.1809, 0.0633, 0.5894]]}}, "values": {"volume_Å3_per_atom": 14.25, "density_g_per_cm3": 10.83, "formation_energy_eV_per_atom": -0.437, "band_gap_eV": 0.84, "least_direct_gap_eV": 0.84, "magnetic_order": "none"}, "notes_on_the_results": {"notes": ["Relaxed Os₂Si₃: space group Pbcn, 40 atoms in the primitive cell, 14.25 Å³ per atom, 10.83 g/cm³", "Neighbours: Os1 has 8 Si at 2.41 to 2.81 Å and 4 Os (2 at 2.89 and 2 at 3.07 Å). Os2 has 6 Si (2 at 2.36, 2 at 2.40 and 2 at 2.49 Å) and 4 Os (2 at 3.03 and 2 at 3.13 Å). Os3 has 7 Si at 2.39 to 2.54 Å and 4 Os (1 at 3.03, 2 at 3.04 and 1 at 3.07 Å). Si1 has 5 Os at 2.40 to 2.59 Å and 3 Si (1 at 2.66, 1 at 2.74 and 1 at 2.83 Å). Si2 has 4 Os at 2.36 to 2.49 Å and 2 Si at 2.75 and 2.84 Å. Si3 has 5 Os at 2.39 to 2.81 Å and 4 Si at 2.66 to 2.84 Å.", "Formation energy: −0.437 eV per atom, from hcp Os (space group P6_3/mmc) and Si (space group Fd-3m).", "Magnetism: no moments survive from a start with parallel spins.", "Band gap (PBE): 0.84 eV, direct, at Γ."]}, "run_times": {"this_calculation": ["The learned potential PET-MAD, first guess at the structure, which DFT may not use (40 atoms): 28 s on 4 vCPUs (AMD EPYC).", "VASP, PBE single point, 2 runs (40 atoms): 3.0 min (32 k-points) and 3.2 min (8 k-points, spin-polarised, light settings) on 32 vCPUs (AMD EPYC).", "The learned potential PET-OMat, finite-difference Hessian to precondition DFT's relaxation (40 atoms): 9 s on 4 vCPUs (Intel Xeon).", "VASP, PBE relaxation (40 atoms, 24 k-points, 3 steps): 5.3 min on 32 vCPUs (AMD EPYC).", "VASP, PBE single point with band energies (40 atoms, 32 k-points, bands at 84 k-points): 11 min on 32 vCPUs (AMD EPYC).", "Together these used 12 vCPU-hours."]}}